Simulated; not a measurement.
{"material": "amorphous SiO₂/largely crystalline HfO₂ with an oxide layer of Be", "family": "dipole layers between amorphous silica and largely crystalline hafnia", "design": {"dopant": "Be", "codopant": null, "share": 50}, "added_cations_1e14_per_cm2": {"Be": 7.26}, "method": "Learned potentials made this structure. NEP89 quenched the two films, and PET-MAD relaxed them, and then, with every mass set to 25 u, melted the middle of the stack at 5000 K, held it at 3200 K for 4.5 ps, cooled it to 1400 K in 9 ps and then to 100 K, and relaxed it. r²SCAN at 500 eV (PAW, Γ point, dipole correction) then relaxed it for up to 12 steps, towards 0.12 eV/Å. Atoms tagged 0 stayed where the potentials put them, and those tagged 2 moved as one body. The undoped stacks' and crystalline oxides' values were calculated beforehand in the DFT code, with the same PAW files. A threshold shift is the vacuum step of a blank, which is the same stack with a layer of HfO₂, less this stack's.", "check_against_measurements": "This method missed its check: for six elements, differences between mean shifts were 0.32 V off, where 0.25 was allowed and predicting no change gives 0.44. That supports a large change's direction, and not its size. The other quantities are unchecked. No measured shift was compared for Be.", "limits": "There is no silicon channel, gate metal or fixed charge, and the layer was put at the interface by hand. The potentials have no explicit long-range electrostatics. PET-MAD's energies favour large dipoles more than r²SCAN's do, so it probably exaggerates differences between layers. The slab's free faces can set its gap. The melt's height is fixed by an assumed volume for each oxide, which the added thickness mostly repeats.", "note": "This is one small glass. Its step scatters from glass to glass by 0.6 to 1.2 V, depending on the layer, so only the mean of many is a prediction. A state's shares are as the DFT code divides it among the atoms, and another division would give other shares.", "zero_of_the_shifts": "The blank only adds HfO₂ to HfO₂, which should shift nothing, yet its vacuum step lies 0.26 ± 0.05 V from that of the stack with no layer, for an unknown cause. So the zero of these shifts is unsure by about that much, and those from the blank were mostly more negative than the measured ones.", "threshold_shift_of_all_cells_V": {"mean": 0.151, "standard_error": 0.078, "cells": 127, "mean_from_the_stack_with_no_layer": 0.411}, "r2SCAN": {"vacuum_step_hafnia_less_silica_eV": -1.495, "slab_gap_eV": 4.146, "highest_filled_state_shares": {"Si": 0.02, "O": 0.94, "Hf": 0.03, "Be": 0.01}, "lowest_empty_state_shares": {"Si": 0.0, "O": 0.38, "Hf": 0.62, "Be": 0.0}, "threshold_shift_V": -0.131, "largest_force_left_eV_per_angstrom": 0.113, "dopants": {"Be": {"effective_coordination_number": 3.35, "oxygen_bond_angstrom": 1.603, "share_of_its_oxygens_on_Si": 0.48, "share_of_its_oxygens_on_Hf": 0.64}}, "Si_O_Si_bridges": 41, "oxygens_on_one_Si": 14, "O_O_bonds": 0}, "structure_from_the_learned_potentials": {"cell_angstrom": [10.5, 10.5, 28.0], "elements": "Si Si O O Si O O Si O Si Si Si O O O O Si Si O O O O Si O O O O O Si O Si O O O O O Si O Si O Si O O O O O O O O O Si O Si Si Si Si O Si O O O O O Si Si O O O O O O Si O O O O O O Hf O O O O O Hf O O Hf O Hf O O Hf O O O Hf Hf O Hf Hf O O Hf O O O O Hf Hf O Hf Hf Hf O O O O Hf O O O O O O O Hf O Hf Hf O O Hf O O O O Hf Hf Hf O Hf O O O Be O O Be O Be Be O Be Be O O O Be Be", "tags": "1001111011100101110100101010010110101001110001111110100011100001001110101122122121122222211111211212222112122221212111122211111121222121212111221111111111111111", "positions_angstrom": [[5.24, 3.851, 11.358], [10.06, 7.42, 6.498], [2.42, 7.739, 7.637], [3.75, 7.782, 9.804], [0.205, 10.173, 14.374], [0.674, 3.266, 9.809], [6.177, 6.441, 9.892], [6.4, 3.985, 7.045], [5.71, 9.274, 10.208], [1.056, 2.577, 14.035], [7.509, 7.63, 14.009], [7.18, 6.887, 6.192], [9.618, 8.591, 7.55], [4.363, 9.917, 13.098], [2.889, 2.609, 8.561], [0.838, 9.278, 10.136], [0.616, 2.234, 11.103], [7.27, 5.115, 9.704], [6.654, 5.325, 6.102], [9.784, 5.156, 12.78], [2.307, 5.9, 5.841], [6.117, 7.909, 5.461], [5.268, 7.718, 10.368], [0.992, 3.598, 7.035], [4.17, 4.259, 10.196], [8.722, 7.001, 5.632], [10.19, 7.501, 11.654], [6.251, 1.048, 8.608], [8.091, 9.01, 7.915], [4.944, 2.371, 11.904], [3.432, 8.661, 8.487], [1.718, 1.037, 10.761], [7.172, 9.445, 17.362], [0.709, 1.144, 8.482], [6.713, 3.926, 10.646], [4.889, 4.062, 7.614], [9.156, 6.233, 11.828], [2.571, 5.163, 8.315], [4.986, 8.916, 6.086], [0.2, 9.814, 12.794], [1.516, 0.106, 9.451], [4.482, 4.918, 15.141], [0.806, 8.001, 5.594], [0.138, 6.085, 7.259], [6.625, 2.439, 6.463], [7.418, 9.168, 13.674], [6.995, 0.77, 11.269], [7.682, 6.804, 12.549], [9.62, 1.762, 11.414], [8.639, 5.722, 10.344], [4.578, 6.564, 15.113], [2.778, 10.134, 8.479], [0.758, 8.726, 11.683], [1.266, 2.675, 8.37], [3.678, 4.028, 8.681], [6.469, 0.862, 6.984], [6.022, 6.85, 14.298], [3.753, 8.433, 12.881], [6.372, 0.442, 15.209], [7.447, 4.266, 8.244], [7.717, 10.283, 6.928], [4.834, 8.659, 7.693], [3.55, 8.438, 5.4], [6.719, 0.022, 9.871], [1.484, 5.181, 7.089], [7.299, 7.582, 7.678], [1.339, 2.768, 12.478], [8.015, 9.646, 9.387], [9.274, 0.275, 14.93], [5.354, 0.035, 6.059], [4.965, 7.544, 12.007], [2.321, 7.546, 6.022], [0.262, 9.995, 17.783], [5.042, 0.767, 18.303], [3.652, 4.38, 22.549], [6.097, 7.874, 22.597], [5.079, 8.05, 18.717], [6.417, 6.122, 20.785], [7.534, 0.874, 21.065], [10.312, 5.108, 15.579], [3.696, 6.119, 20.589], [4.875, 2.56, 14.515], [2.431, 7.982, 18.873], [8.951, 9.622, 20.588], [7.534, 4.373, 21.071], [8.905, 7.874, 22.546], [3.651, 0.875, 22.54], [2.285, 7.871, 21.067], [6.092, 0.869, 22.59], [1.216, 4.277, 16.944], [2.774, 9.692, 16.866], [0.75, 8.925, 15.221], [8.922, 9.35, 18.452], [7.708, 1.503, 13.494], [8.898, 0.876, 22.541], [1.986, 6.214, 17.002], [1.244, 8.176, 17.003], [10.199, 6.122, 22.174], [9.99, 4.646, 18.016], [2.286, 4.373, 21.071], [4.95, 9.62, 22.168], [6.416, 2.624, 20.783], [1.171, 9.622, 20.787], [5.575, 1.067, 13.245], [5.784, 2.903, 17.244], [6.096, 4.369, 22.6], [8.478, 7.242, 15.195], [8.944, 2.627, 20.588], [4.948, 6.12, 22.176], [2.282, 0.874, 21.069], [3.695, 2.63, 20.59], [8.922, 5.979, 16.679], [7.537, 7.872, 21.07], [4.072, 2.824, 18.485], [1.166, 6.121, 20.78], [0.268, 2.36, 17.386], [4.5, 6.982, 16.631], [7.72, 7.801, 19.01], [9.028, 2.848, 18.394], [8.903, 4.38, 22.546], [3.698, 9.62, 20.584], [1.165, 2.622, 20.779], [2.52, 0.881, 18.944], [3.577, 7.462, 14.196], [2.47, 4.387, 18.801], [8.091, 2.369, 16.344], [1.633, 0.916, 17.136], [8.142, 0.912, 18.716], [10.198, 9.621, 22.176], [3.668, 6.271, 18.371], [0.847, 7.87, 22.596], [0.841, 0.874, 22.598], [4.947, 2.622, 22.175], [4.953, 4.713, 18.597], [0.846, 4.37, 22.597], [7.565, 4.055, 18.966], [3.654, 7.873, 22.539], [3.879, 9.629, 18.559], [10.196, 2.623, 22.173], [6.405, 3.83, 15.403], [2.837, 2.611, 16.959], [6.672, 0.95, 17.07], [6.421, 9.621, 20.777], [8.944, 6.124, 20.588], [7.923, 4.391, 14.46], [6.507, 8.289, 18.23], [2.297, 8.393, 12.164], [10.0, 2.877, 14.356], [6.389, 4.434, 18.042], [2.092, 3.564, 14.826], [3.697, 3.591, 14.727], [8.26, 1.437, 11.965], [6.982, 5.244, 16.805], [8.827, 1.923, 14.828], [9.476, 4.471, 14.141], [9.868, 7.624, 17.544], [5.302, 4.948, 12.531], [1.239, 1.004, 14.713], [7.753, 10.479, 14.386], [5.918, 6.304, 12.695]]}, "structure_after_r2SCAN": {"cell_angstrom": [10.5, 10.5, 28.0], "elements": "Si Si O O Si O O Si O Si Si Si O O O O Si Si O O O O Si O O O O O Si O Si O O O O O Si O Si O Si O O O O O O O O O Si O Si Si Si Si O Si O O O O O Si Si O O O O O O Si O O O O O O Hf O O O O O Hf O O Hf O Hf O O Hf O O O Hf Hf O Hf Hf O O Hf O O O O Hf Hf O Hf Hf Hf O O O O Hf O O O O O O O Hf O Hf Hf O O Hf O O O O Hf Hf Hf O Hf O O O Be O O Be O Be Be O Be Be O O O Be Be", "tags": "1001111011100101110100101010010110101001110001111110100011100001001110101122122121122222211111211212222112122221212111122211111121222121212111221111111111111111", "positions_angstrom": [[5.263, 3.858, 11.328], [10.06, 7.42, 6.498], [2.42, 7.739, 7.637], [3.752, 7.773, 9.789], [0.203, 10.233, 14.246], [0.664, 3.283, 9.78], [6.175, 6.424, 9.858], [6.4, 3.985, 7.045], [5.723, 9.257, 10.175], [1.061, 2.64, 13.934], [7.515, 7.707, 13.884], [7.18, 6.887, 6.192], [9.618, 8.591, 7.55], [4.352, 9.914, 13.011], [2.889, 2.609, 8.561], [0.831, 9.274, 10.072], [0.607, 2.244, 11.058], [7.28, 5.118, 9.682], [6.654, 5.325, 6.102], [9.832, 5.161, 12.645], [2.307, 5.9, 5.841], [6.117, 7.909, 5.461], [5.275, 7.703, 10.33], [0.992, 3.598, 7.035], [4.19, 4.29, 10.18], [8.722, 7.001, 5.632], [10.179, 7.534, 11.6], [6.251, 1.048, 8.608], [8.091, 9.01, 7.915], [4.943, 2.368, 11.823], [3.432, 8.661, 8.487], [1.71, 1.037, 10.742], [7.177, 9.526, 17.199], [0.709, 1.144, 8.482], [6.747, 3.929, 10.636], [4.889, 4.062, 7.614], [9.169, 6.256, 11.742], [2.571, 5.163, 8.315], [4.986, 8.916, 6.086], [0.193, 9.869, 12.675], [1.516, 0.105, 9.432], [4.488, 4.966, 15.059], [0.806, 8.001, 5.594], [0.138, 6.085, 7.259], [6.625, 2.439, 6.463], [7.425, 9.239, 13.503], [6.993, 0.775, 11.238], [7.694, 6.824, 12.461], [9.614, 1.783, 11.375], [8.655, 5.751, 10.261], [4.605, 6.603, 15.016], [2.778, 10.134, 8.479], [0.753, 8.74, 11.617], [1.266, 2.675, 8.37], [3.678, 4.028, 8.681], [6.469, 0.862, 6.984], [6.041, 6.913, 14.204], [3.744, 8.432, 12.805], [6.378, 0.456, 15.087], [7.447, 4.266, 8.244], [7.717, 10.283, 6.928], [4.834, 8.659, 7.693], [3.55, 8.438, 5.4], [6.721, 0.013, 9.853], [1.484, 5.181, 7.089], [7.299, 7.582, 7.678], [1.36, 2.818, 12.386], [8.031, 9.652, 9.384], [9.275, 0.329, 14.803], [5.354, 0.035, 6.059], [4.963, 7.527, 11.958], [2.321, 7.546, 6.022], [0.275, 10.071, 17.62], [5.048, 0.854, 18.148], [3.655, 4.466, 22.359], [6.101, 7.96, 22.406], [5.105, 8.154, 18.589], [6.42, 6.208, 20.594], [7.537, 0.96, 20.874], [10.336, 5.22, 15.42], [3.7, 6.205, 20.398], [4.872, 2.586, 14.411], [2.446, 8.07, 18.692], [8.954, 9.708, 20.397], [7.538, 4.459, 20.88], [8.908, 7.96, 22.355], [3.654, 0.961, 22.349], [2.289, 7.957, 20.876], [6.096, 0.956, 22.399], [1.225, 4.367, 16.774], [2.78, 9.77, 16.688], [0.754, 8.981, 15.071], [8.936, 9.416, 18.266], [7.7, 1.598, 13.418], [8.902, 0.962, 22.351], [2.032, 6.288, 16.833], [1.268, 8.24, 16.843], [10.202, 6.208, 21.983], [10.0, 4.733, 17.844], [2.289, 4.459, 20.88], [4.954, 9.706, 21.978], [6.419, 2.71, 20.592], [1.174, 9.709, 20.596], [5.567, 1.067, 13.165], [5.8, 2.984, 17.082], [6.099, 4.455, 22.41], [8.489, 7.362, 15.076], [8.948, 2.713, 20.398], [4.951, 6.207, 21.986], [2.286, 0.96, 20.878], [3.699, 2.716, 20.4], [8.925, 6.058, 16.529], [7.54, 7.958, 20.88], [4.083, 2.893, 18.306], [1.17, 6.208, 20.589], [0.278, 2.444, 17.218], [4.575, 7.067, 16.522], [7.736, 7.862, 18.815], [9.044, 2.936, 18.224], [8.906, 4.466, 22.356], [3.702, 9.706, 20.394], [1.169, 2.709, 20.589], [2.528, 0.963, 18.765], [3.568, 7.476, 14.123], [2.479, 4.457, 18.625], [8.084, 2.444, 16.166], [1.638, 0.987, 16.972], [8.151, 1.0, 18.533], [10.201, 9.708, 21.985], [3.696, 6.341, 18.213], [0.851, 7.956, 22.406], [0.845, 0.96, 22.407], [4.951, 2.709, 21.985], [4.966, 4.783, 18.431], [0.849, 4.456, 22.406], [7.577, 4.14, 18.776], [3.658, 7.959, 22.348], [3.895, 9.705, 18.377], [10.2, 2.709, 21.983], [6.443, 3.887, 15.215], [2.867, 2.674, 16.779], [6.679, 1.031, 16.93], [6.425, 9.707, 20.586], [8.948, 6.21, 20.397], [7.968, 4.509, 14.325], [6.52, 8.356, 18.043], [2.286, 8.402, 12.096], [10.014, 2.944, 14.267], [6.39, 4.493, 17.849], [2.095, 3.635, 14.703], [3.713, 3.62, 14.666], [8.24, 1.494, 11.906], [6.99, 5.304, 16.626], [8.821, 1.992, 14.69], [9.517, 4.55, 14.029], [9.899, 7.696, 17.386], [5.364, 4.933, 12.522], [1.244, 1.06, 14.582], [7.76, 10.528, 14.268], [5.948, 6.312, 12.632]]}, "run_times": ["melt and quench of 2 cells with the learned potential PET-MAD, 64 runs (160 atoms): 2,552 to 5,423 s each on 4 vCPUs (AMD EPYC, Intel Xeon).", "r²SCAN relaxation, 127 runs (160 atoms): 100 to 763 s each on 16 vCPUs (AMD EPYC, Intel Xeon).", "HSE06 single point, 4 runs (160 atoms): 381 to 795 s each on 16 vCPUs (AMD EPYC, Intel Xeon)."]}